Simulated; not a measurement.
{"material": "amorphous SiO₂/largely crystalline HfO₂ with an oxide layer of 50% Lu and 50% Nb, at 3.6×10¹⁴ cations/cm²", "family": "thinner and thicker dipole layers between amorphous silica and largely crystalline hafnia", "design": {"dopant": "Lu", "codopant": "Nb", "share": 50, "cations": 4}, "added_cations_1e14_per_cm2": {"Lu": 1.81, "Nb": 1.81}, "method": "Learned potentials made this structure. NEP89 quenched the two films, and PET-MAD relaxed them, and then, with every mass set to 25 u, melted the middle of the stack at 5000 K, held it at 3200 K for 4.5 ps, cooled it to 1400 K in 9 ps and then to 100 K, and relaxed it. r²SCAN at 500 eV (PAW, Γ point, dipole correction) then relaxed it for up to 12 steps, towards 0.12 eV/Å. Atoms tagged 0 stayed where the potentials put them, and those tagged 2 moved as one body. The undoped stacks' and crystalline oxides' values were calculated beforehand in the DFT code, with the same PAW files. A threshold shift is the vacuum step of a blank, which is the same stack with a layer of HfO₂, less this stack's. The blank's layer has as many cations as this one. What HSE06 adds to the blank is taken from a blank with eight. No cell was tested for whether bonds still join the silica to the hafnia.", "check_against_measurements": "At this dose the method failed its check. With La, Al and Y, mean shifts from the blank were 0.165 V off, where predicting no shift gives 0.166, though the three came out in the measured order. From the stack with no layer, which wasn't the check's zero, they were 0.05 V off. The measured values were interpolated or scaled from other doses, and the other elements and quantities are unchecked at this one. No measured shift was compared for Lu. No measured shift was compared for Nb.", "limits": "There is no silicon channel, gate metal or fixed charge, and the layer was put at the interface by hand. The potentials have no explicit long-range electrostatics. PET-MAD's energies favour large dipoles more than r²SCAN's do, so it probably exaggerates differences between layers. The slab's free faces can set its gap. The melt's height is fixed by an assumed volume for each oxide, which the added thickness mostly repeats.", "note": "This is one small glass. Its step scatters from glass to glass by 0.6 to 1.2 V, depending on the layer, so only the mean of many is a prediction. A state's shares are as the DFT code divides it among the atoms, and another division would give other shares.", "zero_of_the_shifts": "The blank only adds HfO₂ to HfO₂, which should shift nothing, yet its vacuum step lies 0.21 ± 0.05 V from that of the stack with no layer, for an unknown cause. So the zero of these shifts is unsure by about that much, and those from the blank were mostly more negative than the measured ones. This layer's mean shift is negative from the blank and positive from the stack with no layer, so the calculation doesn't show which way it moves a threshold.", "threshold_shift_of_all_cells_V": {"mean": -0.045, "standard_error": 0.076, "cells": 127, "mean_from_the_stack_with_no_layer": 0.175}, "r2SCAN": {"vacuum_step_hafnia_less_silica_eV": -0.552, "slab_gap_eV": 4.211, "highest_filled_state_shares": {"O": 0.96, "Si": 0.0, "Hf": 0.04, "Nb": 0.0, "Lu": 0.0}, "lowest_empty_state_shares": {"O": 0.31, "Si": 0.0, "Hf": 0.06, "Nb": 0.61, "Lu": 0.01}, "threshold_shift_V": -0.508, "largest_force_left_eV_per_angstrom": 0.105, "dopants": {"Lu": {"effective_coordination_number": 5.52, "oxygen_bond_angstrom": 2.222, "share_of_its_oxygens_on_Si": 0.55, "share_of_its_oxygens_on_Hf": 0.55}, "Nb": {"effective_coordination_number": 4.01, "oxygen_bond_angstrom": 1.894, "share_of_its_oxygens_on_Si": 0.1, "share_of_its_oxygens_on_Hf": 0.7}}, "Si_O_Si_bridges": 43, "oxygens_on_one_Si": 10, "O_O_bonds": 0}, "structure_from_the_learned_potentials": {"cell_angstrom": [10.5, 10.5, 28.0], "elements": "O O Si O O O O Si Si O O Si O O O Si O O Si Si Si O O Si O O O Si O O Si Si O O O O O Si Si O O O Si Si O O Si O O Si O O O O O O O O O Si O Si Si O O O O Si Si O O Si Hf O O O Hf Hf O O O Hf O Hf O Hf Hf O O Hf Hf O O O O Hf O O O O Hf Hf O Hf Hf O O O O O O O O O Hf Hf Hf Hf O O O O O Hf O O Hf O O O O Hf O O O Hf Hf O O O Hf O O O O Nb O O Lu O Nb O O Lu O O", "tags": "100010111010110001101101111100110011101101010001000101011110010100001000112212121111212222222122211212122112112211121222122111111112122211221221111111111111", "positions_angstrom": [[8.267, 7.331, 11.542], [0.514, 7.755, 7.995], [7.578, 5.099, 6.033], [5.448, 2.96, 7.387], [9.535, 2.814, 10.249], [6.96, 9.418, 5.816], [9.901, 0.545, 11.357], [9.219, 7.886, 10.404], [2.634, 0.542, 9.421], [1.35, 4.02, 5.449], [1.131, 5.576, 14.861], [0.034, 3.964, 6.433], [1.276, 1.409, 9.64], [1.035, 8.649, 14.18], [3.249, 5.728, 5.679], [6.077, 6.374, 8.287], [7.47, 6.648, 5.459], [9.695, 6.553, 9.541], [10.204, 1.358, 9.97], [3.808, 7.034, 6.443], [8.053, 2.591, 10.886], [7.465, 1.189, 10.332], [5.039, 7.69, 5.614], [6.098, 9.573, 12.169], [0.097, 8.59, 11.029], [1.932, 0.699, 16.681], [8.191, 2.198, 12.496], [5.751, 4.59, 10.522], [6.71, 7.757, 7.72], [0.316, 5.029, 7.625], [7.191, 10.241, 9.577], [3.488, 0.719, 12.35], [4.504, 6.445, 7.817], [2.979, 3.756, 7.52], [0.451, 7.203, 18.175], [5.121, 1.932, 17.982], [8.391, 9.119, 9.594], [4.164, 3.02, 8.344], [8.81, 0.636, 12.584], [6.914, 7.413, 15.243], [4.05, 3.232, 5.196], [1.769, 5.927, 9.643], [5.555, 2.891, 5.781], [0.108, 5.637, 13.581], [9.461, 0.794, 8.627], [3.743, 1.508, 8.753], [9.966, 0.881, 7.098], [6.024, 9.581, 10.535], [0.534, 10.145, 6.785], [2.902, 4.169, 5.929], [2.411, 9.718, 8.524], [6.012, 6.053, 9.871], [6.595, 4.036, 5.269], [7.184, 3.866, 10.563], [0.008, 2.388, 6.821], [4.912, 0.058, 12.719], [5.248, 4.566, 12.061], [2.851, 7.502, 11.442], [3.007, 10.494, 10.924], [0.559, 6.25, 8.636], [9.084, 4.483, 5.868], [3.824, 3.889, 12.554], [1.488, 8.949, 7.439], [4.626, 3.804, 9.672], [8.576, 0.774, 6.288], [6.12, 1.372, 5.606], [6.996, 5.216, 7.568], [7.029, 0.372, 6.542], [2.103, 6.084, 11.227], [2.605, 8.134, 6.553], [6.599, 0.377, 8.166], [6.583, 7.89, 6.096], [0.758, 0.137, 15.047], [2.835, 9.076, 19.08], [6.51, 5.579, 22.796], [1.591, 0.331, 20.99], [4.191, 3.668, 18.54], [2.702, 9.078, 21.272], [7.399, 4.879, 14.611], [9.368, 3.83, 20.791], [7.909, 0.741, 17.043], [1.574, 8.757, 12.279], [8.102, 9.064, 19.096], [9.318, 3.772, 18.648], [4.067, 2.081, 22.76], [0.211, 7.457, 15.87], [0.115, 0.328, 22.377], [4.121, 0.332, 20.796], [9.316, 2.081, 22.751], [2.705, 2.081, 21.28], [7.952, 5.578, 21.268], [9.314, 5.584, 22.747], [6.511, 9.074, 22.796], [2.616, 2.207, 19.017], [1.258, 2.079, 22.804], [5.366, 0.326, 22.381], [4.118, 3.828, 20.796], [2.282, 7.151, 16.51], [9.792, 4.324, 13.295], [6.837, 3.827, 20.989], [3.166, 5.521, 15.39], [5.365, 7.326, 22.374], [8.3, 5.558, 19.129], [5.366, 3.827, 22.382], [7.953, 2.078, 21.273], [6.647, 2.342, 15.334], [4.557, 9.312, 15.728], [1.588, 3.829, 20.99], [3.031, 5.478, 19.123], [8.821, 6.734, 16.783], [9.365, 7.328, 20.784], [6.838, 0.328, 20.986], [0.388, 4.399, 17.696], [3.07, 3.934, 16.848], [1.872, 0.276, 18.63], [0.113, 3.829, 22.379], [2.382, 7.216, 18.458], [2.702, 5.581, 21.274], [1.257, 5.582, 22.798], [9.369, 0.333, 20.789], [5.933, 4.302, 17.679], [4.116, 7.326, 20.79], [6.51, 2.075, 22.8], [1.344, 2.823, 17.018], [8.037, 2.164, 19.158], [0.024, 1.901, 18.369], [9.058, 0.368, 18.614], [5.903, 8.186, 12.984], [0.304, 2.286, 15.422], [2.232, 0.179, 13.258], [7.595, 10.091, 12.583], [0.113, 7.328, 22.371], [4.951, 6.245, 16.165], [1.584, 7.329, 20.979], [4.068, 9.077, 22.746], [7.952, 9.078, 21.266], [7.019, 5.611, 16.358], [3.632, 4.077, 14.109], [6.836, 7.328, 20.979], [1.259, 9.076, 22.796], [9.076, 7.371, 18.676], [9.317, 9.08, 22.741], [4.066, 5.582, 22.751], [3.575, 6.996, 14.086], [9.623, 6.826, 14.172], [6.756, 2.26, 17.115], [9.588, 0.61, 13.964], [2.731, 4.68, 11.664], [7.641, 6.67, 13.367], [0.226, 9.795, 18.758], [5.049, 7.898, 14.873], [8.303, 3.708, 16.865], [0.84, 6.316, 12.267], [8.751, 3.048, 14.65], [10.298, 9.362, 16.211], [3.664, 2.304, 12.184]]}, "structure_after_r2SCAN": {"cell_angstrom": [10.5, 10.5, 28.0], "elements": "O O Si O O O O Si Si O O Si O O O Si O O Si Si Si O O Si O O O Si O O Si Si O O O O O Si Si O O O Si Si O O Si O O Si O O O O O O O O O Si O Si Si O O O O Si Si O O Si Hf O O O Hf Hf O O O Hf O Hf O Hf Hf O O Hf Hf O O O O Hf O O O O Hf Hf O Hf Hf O O O O O O O O O Hf Hf Hf Hf O O O O O Hf O O Hf O O O O Hf O O O Hf Hf O O O Hf O O O O Nb O O Lu O Nb O O Lu O O", "tags": "100010111010110001101101111100110011101101010001000101011110010100001000112212121111212222222122211212122112112211121222122111111112122211221221111111111111", "positions_angstrom": [[8.324, 7.412, 11.532], [0.514, 7.755, 7.995], [7.578, 5.099, 6.033], [5.448, 2.96, 7.387], [9.546, 2.83, 10.221], [6.96, 9.418, 5.816], [9.906, 0.568, 11.361], [9.261, 7.924, 10.371], [2.634, 0.543, 9.417], [1.35, 4.02, 5.449], [1.168, 5.669, 14.82], [0.034, 3.964, 6.433], [1.277, 1.414, 9.618], [1.044, 8.72, 14.136], [3.249, 5.728, 5.679], [6.077, 6.374, 8.287], [7.47, 6.648, 5.459], [9.697, 6.558, 9.533], [10.21, 1.368, 9.965], [3.808, 7.034, 6.443], [8.06, 2.613, 10.853], [7.476, 1.208, 10.308], [5.039, 7.69, 5.614], [6.111, 9.623, 12.146], [0.16, 8.63, 10.938], [1.958, 0.806, 16.629], [8.189, 2.25, 12.464], [5.754, 4.599, 10.506], [6.71, 7.757, 7.72], [0.316, 5.029, 7.625], [7.215, 10.253, 9.567], [3.497, 0.768, 12.34], [4.504, 6.445, 7.817], [2.979, 3.756, 7.52], [0.494, 7.337, 18.134], [5.162, 2.053, 17.956], [8.417, 9.137, 9.552], [4.164, 3.02, 8.344], [8.81, 0.695, 12.585], [6.951, 7.514, 15.217], [4.05, 3.232, 5.196], [1.78, 5.943, 9.624], [5.555, 2.891, 5.781], [0.134, 5.706, 13.554], [9.461, 0.794, 8.627], [3.743, 1.508, 8.753], [9.966, 0.881, 7.098], [6.049, 9.597, 10.517], [0.534, 10.145, 6.785], [2.902, 4.169, 5.929], [2.411, 9.718, 8.524], [6.013, 6.067, 9.87], [6.595, 4.036, 5.269], [7.186, 3.876, 10.503], [0.008, 2.388, 6.821], [4.935, 0.126, 12.677], [5.269, 4.572, 12.047], [2.89, 7.544, 11.39], [3.006, 10.517, 10.923], [0.559, 6.25, 8.636], [9.084, 4.483, 5.868], [3.832, 3.93, 12.541], [1.488, 8.949, 7.439], [4.626, 3.822, 9.656], [8.576, 0.774, 6.288], [6.12, 1.372, 5.606], [6.996, 5.216, 7.568], [7.029, 0.372, 6.542], [2.133, 6.13, 11.2], [2.605, 8.134, 6.553], [6.599, 0.377, 8.166], [6.583, 7.89, 6.096], [0.784, 0.232, 15.018], [2.881, 9.202, 19.02], [6.571, 5.715, 22.729], [1.652, 0.467, 20.923], [4.233, 3.795, 18.486], [2.763, 9.214, 21.205], [7.432, 4.97, 14.582], [9.429, 3.965, 20.725], [7.987, 0.874, 16.965], [1.606, 8.788, 12.246], [8.16, 9.206, 19.035], [9.362, 3.901, 18.585], [4.129, 2.217, 22.693], [0.246, 7.541, 15.824], [0.177, 0.464, 22.31], [4.182, 0.468, 20.729], [9.378, 2.217, 22.684], [2.766, 2.217, 21.214], [8.013, 5.714, 21.201], [9.376, 5.72, 22.68], [6.573, 9.21, 22.73], [2.658, 2.35, 18.949], [1.32, 2.215, 22.737], [5.428, 0.461, 22.314], [4.18, 3.964, 20.73], [2.315, 7.249, 16.467], [9.839, 4.38, 13.263], [6.899, 3.962, 20.922], [3.203, 5.619, 15.349], [5.426, 7.462, 22.308], [8.349, 5.689, 19.069], [5.427, 3.963, 22.315], [8.015, 2.214, 21.207], [6.652, 2.457, 15.308], [4.56, 9.426, 15.635], [1.65, 3.965, 20.924], [3.071, 5.609, 19.062], [8.865, 6.844, 16.739], [9.427, 7.464, 20.718], [6.899, 0.463, 20.92], [0.427, 4.536, 17.628], [3.112, 4.048, 16.798], [1.932, 0.402, 18.578], [0.174, 3.965, 22.313], [2.422, 7.343, 18.412], [2.763, 5.716, 21.207], [1.319, 5.717, 22.731], [9.431, 0.468, 20.722], [5.97, 4.422, 17.633], [4.177, 7.462, 20.723], [6.572, 2.211, 22.734], [1.379, 2.946, 16.978], [8.067, 2.298, 19.087], [0.062, 2.048, 18.332], [9.111, 0.497, 18.552], [5.907, 8.23, 12.939], [0.321, 2.38, 15.4], [2.253, 0.234, 13.251], [7.598, 10.149, 12.579], [0.174, 7.464, 22.305], [4.977, 6.343, 16.121], [1.646, 7.465, 20.913], [4.129, 9.213, 22.68], [8.013, 9.214, 21.199], [7.064, 5.715, 16.326], [3.638, 4.141, 14.091], [6.897, 7.464, 20.912], [1.321, 9.212, 22.73], [9.124, 7.505, 18.616], [9.378, 9.215, 22.675], [4.128, 5.717, 22.685], [3.61, 7.082, 14.033], [9.643, 6.886, 14.134], [6.793, 2.371, 17.086], [9.586, 0.708, 13.965], [2.751, 4.726, 11.644], [7.652, 6.747, 13.342], [0.286, 9.93, 18.687], [5.076, 7.986, 14.845], [8.34, 3.832, 16.809], [0.878, 6.393, 12.246], [8.771, 3.115, 14.625], [10.333, 9.448, 16.167], [3.659, 2.352, 12.153]]}, "run_times": ["melt and quench of 2 cells with the learned potential PET-MAD, 64 runs (156 atoms): 2,317 to 8,830 s each on 4 vCPUs (AMD EPYC, Intel Xeon).", "r²SCAN relaxation, 128 runs (156 atoms): 82 to 700 s each on 16 vCPUs (AMD EPYC, Intel Xeon).", "HSE06 single point, 4 runs (156 atoms): 394 to 645 s each on 16 vCPUs (AMD EPYC, Intel Xeon)."]}